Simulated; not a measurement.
{"formula": "Ni5Ga4Al", "space_group": "P4/mmm", "property": "Bader charges", "method": {"name": "r²SCAN, with Bader's analysis of the density", "program": "our DFT code", "known_error": "In our tests on over 100 crystals, our DFT code's and VASP's mean charges of an element differed by 0.01 e in the median, and by about 0.3 e at most, in perchlorates, where our DFT code's match a calculation with all the electrons."}, "notes": ["Sites are numbered by element in the order of the structure's list, and are given only where an element's atoms differ by 0.05 e or more.", "A Bader charge is not an oxidation state: in a salt it's usually smaller, and in an alloy it also counts how the atoms share the space.", "Our own script averages the atoms' charges, and gives any maximum of the density on a bond between two like atoms of a non-metal or metalloid to those atoms.", "Electrons between the atoms, as in an electride, count as an atom's unless the density has a maximum there."], "structure": {"cell": {"a": 2.882, "c": 14.296}, "sites": [["Ni", "1a", 0, 0, 0], ["Ni", "2g", 0, 0, 0.2006], ["Ni", "2g", 0, 0, 0.4008], ["Ga", "2h", 0.5, 0.5, 0.1003], ["Ga", "2h", 0.5, 0.5, 0.3012], ["Al", "1d", 0.5, 0.5, 0.5]], "relaxed_in": "r²SCAN", "starting_structure": "a calculated one from the Alexandria database"}, "values": {"mean_charges_e": {"Ni": -0.64, "Ga": 0.33, "Al": 1.9}, "charges_of_unlike_sites_e": {"Ni1": -0.35, "Ni2": -0.35, "Ni3": -1.08}, "mean_basin_volumes_Å3": {"Ni": 13.1, "Ga": 11.9, "Al": 5.7}}, "ground_state": {"method": "r²SCAN", "program": "our DFT code", "energy_above_hull_meV_per_atom": 31, "magnetic_order": "none"}, "run_times": {"this_property": ["Our DFT code, r²SCAN single point with Bader charges (10 atoms, 864 k-points): 41 s on 4 vCPUs (AMD EPYC)."]}}